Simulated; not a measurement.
{"formula": "LiInSn", "space_group": "F-43m", "property": "orbital make-up of the electronic states", "method": {"name": "r²SCAN, with Löwdin's projections of the states", "program": "our DFT code", "known_error": "In our tests on 61 crystals, our DFT code and VASP agreed within 0.05 eV on a centre and 1 point on a share nine times in ten, but another choice of orbitals often changes a share by 10 to 60% of itself, and typically moves a centre by 0.1 eV, or by 0.3 for an early metal's d and 0.7 for a metal's p."}, "notes": ["Our DFT code projects the states on free atoms' orbitals, made orthogonal by Löwdin's method, and our own script averages over energy, so counts and shares are approximate.", "A shell's centre is the mean energy of the middle 80% of its filled states, over all its element's atoms, and its marks are the means around their 10% and 90% points. Its count includes its share of the bonds, so a formally empty shell has one too.", "Energies are from the Fermi level, and states are counted down to −17 eV. A shell may have gaps between its marks, so its centre is a mean and needn't be a level. Weight in a distant band can pull a mark far out, and the centre too.", "Densities of states are of both spins, and are converged to about 5%, except beside narrow peaks and in dips. Those at the Fermi level are averaged over about 0.1 eV, so beside a steep edge they take in its tail.", "The rest of the states lies in shells that aren't named, such as most elements' outer s, or in no orbital, as between the atoms. Most metals' empty p shells aren't projected on, so their neighbours' counts and shares take in part of that weight.", "These states are calculated without spin–orbit coupling, which would split In 5p and Sn 5p.", "The remaining notes are on the crystal's structure and ground state.", "A real form can lie above another if it is made at high pressure or temperature. DFT can also misrank two forms, as r²SCAN puts rutile above anatase, and hcp Co above bcc."], "caution": "The crystal's structure or ground state is in some doubt; see the notes after the results.", "values": {"filled_shells": {"In 5s": {"electrons_per_atom": 1.2, "centre_eV": -6.69, "lower_mark_eV": -9.4, "upper_mark_eV": -3.6}, "In 5p": {"electrons_per_atom": 2.4, "centre_eV": -3.44, "lower_mark_eV": -8.3, "upper_mark_eV": -1.3}, "Sn 5s": {"electrons_per_atom": 1.3, "centre_eV": -7.96, "lower_mark_eV": -9.7, "upper_mark_eV": -4.1}, "Sn 5p": {"electrons_per_atom": 2.8, "centre_eV": -3.09, "lower_mark_eV": -6.5, "upper_mark_eV": -1.2}}, "states_at_the_fermi_level_per_eV_per_atom": 0.039, "mean_states_per_eV_per_atom_in_ranges_from_the_fermi_level": {"−1.5 to 0 eV": 0.18, "−0.3 to 0 eV": 0.04, "0 to 0.3 eV": 0.037, "0 to 1.5 eV": 0.43}, "shares_at_the_fermi_level_percent": {"Sn 5p": 49, "In 5p": 23, "In 5s": 12, "Sn 5s": 11, "the rest": 5}, "states_at_the_fermi_level_per_eV_per_atom_of_its_element": {"In 5s": 0.014, "In 5p": 0.027, "Sn 5s": 0.013, "Sn 5p": 0.057}}, "structure": {"cell": {"a": 6.713}, "sites": [["Li", "4a", 0, 0, 0], ["In", "4c", 0.25, 0.25, 0.25], ["Sn", "4b", 0.5, 0.5, 0.5]], "relaxed_in": "r²SCAN", "starting_structure": "a measured one from the Crystallography Open Database"}, "ground_state": {"method": "r²SCAN", "program": "our DFT code", "energy_above_hull_meV_per_atom": 36, "magnetic_order": "none"}, "notes_on_the_results": {"notes": ["Within 1.5 eV of the Fermi level the density of states, per eV and atom and averaged over about 0.1 eV, is highest (0.84) at +1.00 eV. It stays above half of that from +0.63 to +1.43 eV. Within 1.5 eV of the Fermi level it is lowest (0.022) at +0.05 eV.", "The remaining notes are on the crystal's structure and ground state.", "The crystal lies 36 meV per atom above another structure of this formula, one from the Materials Project in space group F-43m too but with its atoms arranged differently.", "The ground state's bands, in r²SCAN, touch or overlap only slightly, and that functional can close a real gap."]}, "run_times": {"this_property": ["Our DFT code, r²SCAN single point with density of states (3 atoms, 9×9×9 k-mesh, 17×17×17 k-mesh for the density of states): 10 s on 4 vCPUs (AMD EPYC)."]}}